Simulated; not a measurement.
{"formula": "MnNiZn", "space_group": "Imm2", "property": "Bader charges", "method": {"name": "r²SCAN, with Bader's analysis of the density", "program": "our DFT code", "known_error": "In our tests on over 100 crystals, our DFT code's and VASP's mean charges of an element differed by 0.01 e in the median, and by about 0.3 e at most, in perchlorates, where our DFT code's match a calculation with all the electrons."}, "notes": ["A Bader charge is not an oxidation state: in a salt it's usually smaller, and in an alloy it also counts how the atoms share the space.", "Our own script averages the atoms' charges, and gives any maximum of the density on a bond between two like atoms of a non-metal or metalloid to those atoms.", "Electrons between the atoms, as in an electride, count as an atom's unless the density has a maximum there.", "The remaining notes are on the crystal's structure and ground state.", "r²SCAN can give a metal moments that are too large, or that the real one lacks, and can choose the wrong order.", "r²SCAN's large moments on Mn made several metals' volumes over 5% too large in our tests."], "structure": {"cell": {"a": 2.846, "b": 3.257, "c": 8.202}, "sites": [["Mn", "2a", 0, 0, 0], ["Ni", "2a", 0, 0, 0.3412], ["Zn", "2a", 0, 0, 0.6808]], "relaxed_in": "r²SCAN", "starting_structure": "a calculated one from the Alexandria database"}, "values": {"mean_charges_e": {"Mn": 0.55, "Ni": -0.49, "Zn": -0.06}, "mean_basin_volumes_Å3": {"Mn": 11.6, "Ni": 13.4, "Zn": 12.9}}, "ground_state": {"method": "r²SCAN", "program": "our DFT code", "energy_above_hull_meV_per_atom": 16, "magnetic_order": "ferromagnetic"}, "run_times": {"this_property": ["Our DFT code, r²SCAN single point with Bader charges (3 atoms, 5,400 k-points, spin-polarised): 2.3 min on 4 vCPUs (Intel Xeon)."]}}